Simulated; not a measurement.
{"formula": "GaAl7N8", "space_group": "Cm", "property": "point defect", "of": {"defect": "Mg on Al's site", "site": ["Al", "2a", 0.0854, 0, 0.6667]}, "method": {"name": "HSE06 supercell at one k-point, with the atoms relaxed from where r²SCAN left them after a search in PBEsol, and corrected for its size, with r²SCAN's changes of energy in a larger supercell of 128 atoms", "program": "VASP 6.6.1, with our DFT code for the band gap and the permittivities, and pydefect 0.10.1 for the correction", "known_error": "Only two deep acceptors' levels were checked, which were 0.06 and 0.13 eV deeper than measured; it binds localised holes less deeply than our study in r²SCAN, by up to 2 eV in the widest gaps; those tests had no larger supercell and no relaxation in the hybrid."}, "notes": ["Only the nearest neighbours are listed, so longer bonds may be left out. An element's sites are numbered in the order in which the structure lists them.", "The remaining notes are on the crystal's structure and ground state.", "The gap in r²SCAN is typically 20 to 30% too narrow, by our tests."], "caution": "Some of these results are doubtful; see the notes after them.", "values": {"host_band_gap_eV": 5.23, "stable_charges": [0, -1], "further_charges_may_be_stable": true, "transition_levels": [{"charges": "0/-1", "above_valence_band_eV": 0.68, "below_conduction_band_eV": 4.55}], "capture_of_a_carrier": {"charge_before": 0, "captures": "electron", "zero_phonon_line_eV": 4.55, "relaxation_energy_eV": 0.68, "mean_phonon_energy_meV": 72, "huang_rhys_factor": 9.4, "classical_barrier_to_nonradiative_capture_eV": 5.5, "emission_peak_if_radiative_eV": 3.87, "emission_width_at_300_K_eV": 0.56}}, "structure": {"cell": {"a": 10.018, "b": 6.231, "c": 7.364, "beta": 132.88}, "sites": [["Ga", "2a", 0, 0, 0], ["Al", "2a", 0.0854, 0, 0.6667], ["Al", "2a", 0.5012, 0, 0.0005], ["Al", "2a", 0.5827, 0, 0.666], ["Al", "4b", 0.2511, 0.2502, 0.5007], ["Al", "4b", 0.3348, 0.2494, 0.1681], ["N", "2a", 0.3109, 0, 0.0007], ["N", "2a", 0.3929, 0, 0.6667], ["N", "2a", 0.8053, 0, 1], ["N", "2a", 0.8928, 0, 0.6602], ["N", "4b", 0.0613, 0.2506, 0.5007], ["N", "4b", 0.1471, 0.2547, 0.1709]], "relaxed_in": "r²SCAN", "starting_structure": "an ordered model of a disordered alloy, made by putting other elements into a structure from the Materials Project or the Crystallography Open Database and relaxing it with the learned potential PET-OMat"}, "ground_state": {"method": "r²SCAN", "program": "our DFT code", "energy_above_hull_meV_per_atom": 3, "magnetic_order": "none"}, "notes_on_the_results": {"notes": ["Charges from +1 to −1 were calculated, in a supercell of 64 atoms whose images lie 9.6 Å apart. There, at one mean-value k-point, away from Γ, VASP relaxed 44 defect structures with PBEsol, and then, with r²SCAN, the best at each charge that the defect held. A relaxation stops, often at its first step in the second functional, once it is predicted to gain under 4 meV more in the first or 8 meV in the second, and that gain is counted. One that runs out of steps may have up to 50 meV left. The size correction (after Kumagai and Oba) uses a static permittivity of 7.9 to 9.2 by axis. Each of three sites of Al had its own search through the charges. The numbers here are for the site Al1, on which the defect costs least in r²SCAN, to within 0.05 eV, at a charge of 0. Of the five sites that Al has, only three were calculated.", "VASP then relaxed the perfect cell and four of the defect's structures in HSE06, on the same lattice. The perfect cell's atoms moved by up to 0.01 Å, which gained 0.01 eV, and the defect's structures were given the same moves beforehand. The valence-band top is the perfect cell's highest level, moved by r²SCAN's step from its k-point to the true top, and the gap of 5.2 eV is HSE06's by our DFT code.", "With r²SCAN, VASP also relaxed the states that are stable or nearly so in a larger supercell, of 128 atoms whose images lie 11.8 Å apart, and corrected them likewise. That changed their energies by +0.02 eV at 0 and +0.02 eV at −1. HSE06 wasn't run in that cell, and its energies at those charges are given the same changes.", "As the Fermi level rises through the gap, the defect's charge goes from 0 to −1. (0/−1) lies 0.68 eV above the valence-band top and 4.55 eV below the conduction-band bottom. No positive state was found to be stable in the gap (but no starting structure put a second hole into the first one's distortion).", "Counting from the valence-band top, the study from r²SCAN's energies, in the same gap, has (0/−1) at 1.03 eV. That study's energy at a charge of 0 isn't plain r²SCAN's, whose self-interaction tends to spread a carrier. The trapped hole's energy is taken from its orbital, as calculated in the same structure without that carrier.", "At a charge of −1, it has 4 N at 2.03 Å, where Al had 4 N at 1.90 Å. At a charge of 0, with one unpaired electron and 59% of the atoms' spin on one N, it has 4 N at 2.00 to 2.20 Å, where Al had 4 N at 1.90 Å.", "The defect's own relaxation in HSE06 gained 0.01 eV at +1, 0.10 eV at 0 and 0.01 eV at −1. With self-interaction taken out, the study in r²SCAN traps a hole 1.03 eV from the valence-band top, at a charge of 0. Methods can differ by half an eV or more on such a carrier, even on one structure.", "At a charge of 0 the defect can capture an electron from the conduction-band bottom, which frees 4.55 eV. The atoms then move, by 1.1 amu^½ Å in mass-weighted distance, and give 0.68 eV to phonons, so the emission peaks at 3.87 eV. Of that relaxation, 0.20 eV is the correction for the cell's size, mostly for the ions' polarisation beyond it. The motion and its forces are only those within the cell. By the forces that set off that motion, the phonons' mean energy is 72 meV, and so the Huang–Rhys factor is 9.4. That makes the band 0.52 eV wide at half its height in the cold, and 0.56 eV at 300 K. The two states' parabolas cross 5.5 eV up, which is the classical barrier to capture without light. Any error in HSE06's gap passes into these energies. Stiff modes rule the phonons' mean energy, so the Huang–Rhys factor is a lower bound. In our one test, HSE06 put the emission of C in GaN 0.6 eV too low.", "The levels on the other sites are only for information, and are from r²SCAN's energies in the first supercell, counted from HSE06's valence-band top. On Al5 it costs 0.02 eV more in mid-gap, and has (0/−1) at 0.97 eV. On Al4 it costs 0.06 eV more in mid-gap, and has (0/−1) at 0.98 eV.", "HSE06 often makes so wide a gap too narrow, by a few tenths of an eV or, in the widest, by over 2 eV, so levels may lie further from one edge or both than is given, and one just inside the true gap may be missed."]}, "run_times": {"this_property": ["Our DFT code, r²SCAN single point (16 atoms, 63 k-points): 11 s on 4 vCPUs (Intel Xeon Platinum 8259CL).", "Our DFT code, HSE06 single point (16 atoms, 32 k-points): 27 s on 16 vCPUs (Intel Xeon).", "Our DFT code, r²SCAN single point with band energies (16 atoms, 108 k-points, bands at 4 k-points): 22 s on 4 vCPUs (Intel Xeon Platinum 8259CL).", "Our DFT code, r²SCAN DFPT Γ-point phonons, permittivity and Born charges with their ground state (16 atoms, 63 k-points, 63-point k-mesh for the density and further k-points of its own for the field's response): 81 s on 4 vCPUs (Intel Xeon 6975P-C).", "pydefect, finite-size charge corrections, 55 runs: 1 to 3 s each on 4 vCPUs, summing to 1.8 min.", "Its runs, timed or not, include those on the perfect crystal, and the semilocal search for the defect's structures."]}}